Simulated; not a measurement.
{"formula": "Sr5CaAl2O8F2", "space_group": "Fmm2", "property": "point defect", "of": {"defect": "La on Sr's site", "site": ["Sr", "8d", 0.1678, 0, 0.3359]}, "method": {"name": "HSE06 supercell at one k-point, with the atoms held where r²SCAN left them after a search in PBEsol, and corrected for its size", "program": "VASP 6.6.1, with our DFT code for the band gap and the permittivities, and pydefect 0.10.1 for the correction"}, "notes": ["Where La has a partly filled d or f shell, its levels are less sure, since its structures and spins come from semilocal functionals, and a hybrid too can misplace such a shell.", "Only the nearest neighbours are listed, so longer bonds may be left out.", "The remaining notes are on the crystal's structure and ground state.", "The gap in r²SCAN is typically 20 to 30% too narrow, by our tests."], "caution": "Some of these results are doubtful; see the notes after them.", "values": {"host_band_gap_eV": 5.99, "stable_charges": null, "transition_levels": [{"charges": "+1/0", "above_valence_band_eV": null, "below_conduction_band_eV": null}]}, "structure": {"cell": {"a": 9.514, "b": 11.077, "c": 9.41}, "sites": [["Sr", "4a", 0, 0, 0], ["Sr", "8b", 0.25, 0.25, 0.0903], ["Sr", "8d", 0.1678, 0, 0.3359], ["Ca", "4a", 0, 0, 0.6623], ["Al", "8c", 0, 0.2497, 0.3366], ["O", "8c", 0, 0.1471, 0.4831], ["O", "8c", 0, 0.1466, 0.1934], ["O", "16e", 0.1418, 0.1473, 0.8327], ["F", "8d", 0.2441, 0, 0.5872]], "relaxed_in": "r²SCAN", "starting_structure": "a calculated one from the Materials Project"}, "ground_state": {"method": "r²SCAN", "program": "our DFT code", "energy_above_hull_meV_per_atom": 9, "magnetic_order": "none"}, "notes_on_the_results": {"notes": ["Charges from +1 to −1 were calculated, in a supercell of 72 atoms whose images lie 9.5 Å apart. There, at one mean-value k-point, away from Γ, VASP relaxed 13 defect structures with PBEsol, and then, with r²SCAN, the best at each charge that the defect held. A relaxation stops, often at its first step in the second functional, once it is predicted to gain under 4 meV more in the first or 8 meV in the second, and that gain is counted. One that runs out of steps may have up to 50 meV left. The size correction (after Kumagai and Oba) uses a static permittivity of 16.1 to 17.1 by axis. Of three sites it is on the one that is lowest at a charge of +1, by 0.01 and 0.13 eV in PBEsol. Its other charges were started only there, and on another site its levels may differ.", "VASP then ran HSE06 on two of the defect's structures and on the perfect cell, with the atoms held. Those are the states that were stable in r²SCAN or might become so, with any other spin that lay lowest in PBEsol but that neither of the two could hold, and the hybrid hasn't tested any other charge. The valence-band top is the perfect cell's highest level, moved by r²SCAN's step from its k-point to the true top, and the gap of 6.0 eV is HSE06's by our DFT code.", "The study in r²SCAN has these doubts. At a charge of 0 the electron settles on La, whose empty 4f levels r²SCAN puts too low, so that charge's energy and levels aren't settled. The hybrid ran only on its structures, so a level beside a charge of 0 isn't settled here either.", "As the Fermi level rises through the gap, the defect's charge seems to go from +1 to 0. (+1/0) isn't settled: at a charge of 0, the study in r²SCAN, with self-interaction taken out, traps its electron, and the hybrid binds it less than that study does, and by under 0.6 eV if at all, on a structure from that study. It isn't known whether the defect can turn negative.", "Counting from the valence-band top, the study from r²SCAN's energies, in the same gap, has (+1/0) at 4.67 eV. That study's energy at a charge of 0 isn't plain r²SCAN's, whose self-interaction tends to spread a carrier. The trapped electron's energy is taken from its orbital, as calculated in the same structure without that carrier. Not all of that study's levels are settled.", "At a charge of +1, it has 6 O at 2.38 to 2.58 Å and 2 F at 2.48 Å, where Sr had 6 O at 2.44 to 2.67 Å and 2 F at 2.48 Å.", "With self-interaction taken out, the study in r²SCAN traps an electron 1.32 eV from the conduction-band bottom, at a charge of 0. Methods can differ by half an eV or more on such a carrier, even on one structure.", "These further numbers aren't settled. A state at a charge of 0 isn't counted, since a carrier is bound less than in r²SCAN with its self-interaction taken out. If it is counted, then by HSE06's own states, at +1 and 0, (+1/0) lies 0.38 eV below the conduction-band bottom.", "No starting structure put a second electron into the first one's distortion, so a state with two may lie lower than any here, which would deepen its level or add one.", "HSE06 often makes so wide a gap too narrow, by a few tenths of an eV or, in the widest, by over 2 eV, so levels may lie further from one edge or both than is given, and one just inside the true gap may be missed."], "on_the_method": {"known_error": "Twenty donors' levels were 0.13 eV from measured ones on average, but the eight deeper than 0.1 eV were 0.3 off and the worst 1.2."}}, "run_times": {"this_property": ["Our DFT code, r²SCAN single point (18 atoms, 36 k-points): 14 s on 4 vCPUs (Intel Xeon).", "Our DFT code, HSE06 single point with band energies (18 atoms, 3×3×3 k-mesh, bands at 2 k-points): 69 s on 16 vCPUs (Intel Xeon).", "Our DFT code, r²SCAN single point with band energies (18 atoms, 75 k-points, bands at 4 k-points): 16 s on 4 vCPUs (Intel Xeon).", "Our DFT code, r²SCAN DFPT Γ-point phonons, permittivity and Born charges with their ground state (18 atoms, 36 k-points, further k-points of its own for the field's response): 35 s on 16 vCPUs (AMD EPYC).", "pydefect, finite-size charge corrections, 19 runs: 2 to 5 s each on 4 vCPUs, summing to 54 s.", "Its runs, timed or not, include those on the perfect crystal, and the semilocal search for the defect's structures."]}}